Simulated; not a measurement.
{"formula": "RhNbO4", "space_group": "C2/m", "property": "band gap", "method": {"name": "HSE06, without phonons or spin–orbit coupling, but for the values that name the coupling", "program": "dft", "known_error": "In our tests on 13 compounds of Ru, Rh or Os without moments, to which it gave under 2.3 eV, HSE06's gap was always wider than the measured one, by 0.35 eV on average."}, "notes": ["If this gap lies between the filled and the empty d levels of Rh, excitations within that shell can absorb light far below it.", "Coordinates of k are in the reciprocal axes of the conventional cell."], "caution": "The crystal's structure or ground state is in some doubt; see the notes after the results.", "structure": {"cell": {"a": 12.48, "b": 3.949, "c": 6.67, "beta": 108.1}, "sites": [["Rh", "4i", 0.2044, 0, 0.3182], ["Nb", "4i", 0.1044, 0, 0.7272], ["O", "4i", 0.0523, 0, 0.3614], ["O", "4i", 0.1454, 0, 0.0076], ["O", "4i", 0.2605, 0, 0.6412], ["O", "4i", 0.3662, 0, 0.3058]], "relaxed_in": "r²SCAN", "starting_structure": "a calculated one from the Alexandria database"}, "values": {"band_gap_eV": 2.55, "gap_type": "direct", "valence_top_at": "zone-boundary point k = (0, 0, 0.5)", "conduction_bottom_at": "zone-boundary point k = (0, 0, 0.5)", "least_direct_gap_eV": 2.55, "band_gap_with_spin_orbit_eV": 2.56}, "ground_state": {"method": "r²SCAN", "program": "dft", "energy_above_hull_meV_per_atom": 55, "band_gap_eV": 1.14, "magnetic_order": "none"}, "notes_on_the_results": {"notes": ["The gap with spin–orbit coupling is HSE06's, plus the 0.01 eV that the coupling adds to the gap in r²SCAN on this structure.", "The remaining notes are on the crystal's structure and ground state.", "The crystal lies 55 meV per atom above another structure of this formula, one from our own calculations in space group P-42_1m."]}, "run_times": {"this_property": ["HSE06 single point with band energies (12 atoms, 108 k-points, bands at 6 k-points): 23 s on 16 vCPUs (AMD EPYC).", "r²SCAN+SOC single point with band energies (12 atoms, 72 k-points, with a search for the band edges over many further k-points): 9 s on 16 vCPUs (AMD EPYC).", "Together these used 8.5 vCPU-minutes.", "Of these, the runs added for a study of the band edges with spin–orbit coupling (methods run: r²SCAN+SOC) used 2.4 vCPU-minutes.", "A calculation may also rest on runs that weren't added for it."]}}